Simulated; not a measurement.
{"formula": "LaIrSn2", "space_group": "Cmcm", "property": "relaxed structure and formation energy", "method": {"name": "r²SCAN", "program": "dft", "known_error": "On alloys and other crystals with few anions or none in our tests, it missed measured formation enthalpies by 0.05 eV per atom and volumes by 1.5% on average. Its competing phases and elements may have used any of our builds. Put on one zero, their energies agreed within 0.13 meV per atom in nine of ten, but about one magnetic run in fifty ended in another state."}, "notes": ["A learned potential took the relaxation's first steps, and DFT finished it. No distortion of lower symmetry was looked for, except any that an order of spins or orbitals brings, so the crystal may be unstable against one.", "The values with spin–orbit coupling rest on a further run, with no atom moved. All the others leave it out.", "The hull is built from a list of measured and predicted phases of these elements, in the same method. Most of those were relaxed by a learned potential and then loosely by DFT, which in a few left the potential's cell as it was.", "In our tests the cohesive energies of 22 transition metals missed by 0.4 eV per atom on average, and a compound carries its elements' errors in proportion.", "The states at the Fermi level are averaged over about 0.1 eV.", "The formation energy is relative to double hcp La, fcc Ir and grey Sn.", "r²SCAN puts grey tin, the reference for Sn, about 0.1 eV per atom too far below white tin, the metal (against the real difference in Mehl et al., arXiv:2010.07168). So a metal's formation energy can be about 0.1 eV too high for each Sn atom, as our fit to measured intermetallics also finds, with a wide scatter. That changes its energy above the hull only where elemental Sn is a competing phase."], "values": {"formation_energy_eV_per_atom": -0.745, "energy_above_hull_meV_per_atom": 34, "cohesive_energy_eV_per_atom": 5.14, "band_gap_eV": 0.0, "states_at_fermi_level_per_eV_per_atom": 0.32, "unenhanced_sommerfeld_coefficient_mJ_per_K2_per_mol_of_atoms": 0.75, "density_g_per_cm3": 9.92, "volume_Å3_per_atom": 23.8, "magnetic_order": "none", "formation_energy_with_spin_orbit_eV_per_atom": -0.737, "band_gap_with_spin_orbit_eV": 0.0, "states_at_fermi_level_with_spin_orbit_per_eV_per_atom": 0.33, "dimensions_of_bonding": 3, "is_polar": false, "nearest_neighbours_Å": {"Ir–Sn": 2.76, "La–Ir": 3.09}, "neighbours": {"La": "3 Ir (1 at 3.09 and 2 at 3.45 Å) and 10 Sn (4 at 3.27, 2 at 3.56 and 4 at 3.69 Å)", "Ir": "6 Sn (4 at 2.76 and 2 at 2.78 Å) and 3 La (1 at 3.09 and 2 at 3.45 Å)", "Sn": "3 Ir (2 at 2.76 and 1 at 2.78 Å), 4 Sn (1 at 3.06, 2 at 3.26 and 1 at 3.51 Å) and 5 La (2 at 3.27, 1 at 3.56 and 2 at 3.69 Å)"}, "lowest_mixture_of_other_formulas": [{"formula": "La5Ir4Sn10", "space_group": "P4/mbm", "share_of_atoms": 0.594, "formation_energy_eV_per_atom": -0.768, "structure_is_from": "the Materials Project"}, {"formula": "La2Ir3Sn5", "space_group": "Cmc2_1", "share_of_atoms": 0.312, "formation_energy_eV_per_atom": -0.696, "structure_is_from": "Alexandria"}, {"formula": "LaIrSn", "space_group": "P-62m", "share_of_atoms": 0.094, "formation_energy_eV_per_atom": -0.883, "structure_is_from": "the Materials Project"}], "energy_above_that_mixture_meV_per_atom": 11}, "structure": {"cell": {"a": 4.454, "b": 11.447, "c": 7.471}, "sites": [["La", "4c", 0, 0.0686, 0.25], ["Ir", "4c", 0, 0.7989, 0.25], ["Sn", "8f", 0, 0.3495, 0.0452]], "relaxed_in": "r²SCAN", "before_relaxation": {"source": "a calculated one from the Open Quantum Materials Database", "space_group": "Cmcm", "cell": {"a": 4.489, "b": 11.345, "c": 7.516}, "sites": [["La", "4c", 0, 0.0704, 0.25], ["Ir", "4c", 0, 0.799, 0.25], ["Sn", "8f", 0, 0.3528, 0.0449]]}}, "notes_on_the_results": {"notes": ["The crystal lies 34 meV per atom above another structure of this formula, one built by analogy with a form of LaRhSn₂, in space group Cmcm too but with its atoms arranged differently. That structure has a formation energy of −0.779 eV per atom and 24.4 Å³ per atom, and is listed with 16 atoms in its primitive cell. On its own mesh of k-points, that structure's gap is zero in r²SCAN.", "No lower state came from starting with parallel spins."]}, "run_times": {"relaxation_and_ground_state": ["The learned potential PET-MAD, first guess at the structure, which DFT may not use (8 atoms): 23 s on 4 vCPUs (Intel Xeon).", "r²SCAN single point, 5 runs (8 atoms): from 11 s (162 k-points, light settings) to 44 s (162 k-points, spin-polarised, light settings) on 4 vCPUs (Intel Xeon), summing to 2.4 min.", "r²SCAN relaxation (8 atoms, 240 k-points, 6 steps): 8 s on 16 vCPUs (AMD EPYC).", "r²SCAN single point with band energies (8 atoms, 240 k-points, bands at 217 k-points): 9 s on 16 vCPUs (AMD EPYC).", "r²SCAN single point with density of states (8 atoms, 108 k-points, 864-point k-mesh for the density of states): 41 s on 4 vCPUs (Intel Xeon).", "r²SCAN+SOC single point with density of states (8 atoms, 108 k-points, 864-point k-mesh for the density of states): 30 s on 16 vCPUs (Intel Xeon).", "Together these used 26 vCPU-minutes."]}}